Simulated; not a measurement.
{"formula": "PbLuF5", "space_group": "C2/c", "property": "Bader charges", "method": {"name": "r²SCAN, with Bader's analysis of the density", "program": "our DFT code", "known_error": "In our tests on over 100 crystals, our DFT code's and VASP's mean charges of an element differed by 0.01 e in the median, and by about 0.3 e at most, in perchlorates, where our DFT code's match a calculation with all the electrons."}, "notes": ["A Bader charge is not an oxidation state: in a salt it's usually smaller, and in an alloy it also counts how the atoms share the space.", "Our own script averages the atoms' charges, and gives any maximum of the density on a bond between two like atoms of a non-metal or metalloid to those atoms.", "The values leave out spin–orbit coupling.", "The remaining notes are on the crystal's structure and ground state.", "Without spin–orbit coupling, the gap in r²SCAN of a halide of Tl or Pb is typically about 10% too narrow.", "With spin–orbit coupling a gap in r²SCAN is usually too narrow, so it needn't be nearer the real one than the gap without."], "structure": {"cell": {"a": 4.274, "b": 15.666, "c": 5.698, "beta": 93.03}, "sites": [["Pb", "4e", 0, 0.1748, 0.25], ["Lu", "4e", 0, 0.4254, 0.25], ["F", "4e", 0, 0.8801, 0.25], ["F", "8f", 0.0097, 0.3128, 0.0072], ["F", "8f", 0.2304, 0.4641, 0.5967]], "relaxed_in": "r²SCAN", "starting_structure": "a calculated one, made by putting other elements into a structure from the Materials Project or the Crystallography Open Database and relaxing it with the learned potential PET-OMat"}, "values": {"mean_charges_e": {"Pb": 1.65, "Lu": 2.37, "F": -0.81}, "mean_basin_volumes_Å3": {"Pb": 19.7, "Lu": 11.1, "F": 12.9}}, "ground_state": {"method": "r²SCAN", "program": "our DFT code", "energy_above_hull_meV_per_atom": 12, "magnetic_order": "none"}, "run_times": {"this_property": ["Our DFT code, r²SCAN single point with Bader charges (14 atoms, 216 k-points): 19 s on 4 vCPUs (AMD EPYC)."]}}